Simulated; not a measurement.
{"formula": "YNbCo2Sb2", "space_group": "Pmn2_1", "property": "quasiparticle band gap", "method": {"name": "G₀W₀ from r²SCAN, without phonons or spin–orbit coupling, but for the values that name the coupling", "program": "dft", "known_error": "In our tests on nine compounds of Fe, Co, Ni, Ru or Pt without moments, whose gaps are under 3 eV, G₀W₀ from r²SCAN missed the measured gap by 0.25 eV on average, and was usually too wide."}, "notes": ["If the gap lies between d levels of Co, it is among the least sure in GW, and can change by over 0.5 eV with the functional that GW starts from.", "For the gap with spin–orbit coupling, each band edge is moved as the coupling moves it in r²SCAN.", "The DFT code gives the quasiparticle levels, and our own scripts extrapolate them in plane waves and k-points and interpolate them onto a denser mesh of k-points.", "Coordinates of k are in the reciprocal axes of the conventional cell.", "The remaining notes are on the crystal's structure and ground state.", "r²SCAN puts the magnetic metals Cr, Fe and Co too low in energy beside many of their compounds, so one that has been made can seem unstable, most of all where that element is among its competing phases."], "caution": "Some of these results are doubtful; see the notes after them.", "values": {"band_gap_eV": 1.07, "gap_type": "indirect", "valence_top_at": "zone-boundary point k = (0, 0, 0.5)", "conduction_bottom_at": "zone-boundary point k = (0.5, 0, 0)", "least_direct_gap_eV": 1.18, "least_direct_gap_at": "near k = (0, 0, 0.43)", "numerical_error_eV": 0.05, "quasiparticle_weight_at_valence_top": 0.69, "quasiparticle_weight_at_conduction_bottom": 0.7, "gap_between_the_same_states_in_r²SCAN_eV": 1.0, "gap_between_the_same_states_with_bare_exchange_eV": 6.2, "band_gap_with_spin_orbit_eV": 1.06, "least_direct_gap_with_spin_orbit_eV": 1.18}, "structure": {"cell": {"a": 4.304, "b": 8.684, "c": 6.119}, "sites": [["Y", "2a", 0, 0.1223, 0], ["Nb", "2a", 0, 0.6212, 0.0164], ["Co", "2a", 0, 0.3899, 0.2731], ["Co", "2a", 0, 0.8445, 0.2309], ["Sb", "2a", 0, 0.1363, 0.4993], ["Sb", "2a", 0, 0.6209, 0.5197]], "relaxed_in": "r²SCAN", "starting_structure": "a calculated one from the Open Quantum Materials Database"}, "ground_state": {"method": "r²SCAN", "program": "dft", "energy_above_hull_meV_per_atom": 69, "band_gap_eV": 1.0, "band_gap_with_spin_orbit_eV": 0.98, "magnetic_order": "none"}, "notes_on_the_results": {"notes": ["Those differ slightly, which adds to the error of any difference between the runs, and can by itself fail a check.", "On 64 k-points, with the screening and the empty bands cut off at 100 eV, G₀W₀'s gap is an unconverged 1.11 eV. Extrapolating the mesh, from 32 and 64 points, changes that by 0.00 eV. Extrapolating the basis, by runs with harder PAW files and cutoffs of up to 260 eV on a coarser mesh, and by a remainder that is fitted to higher cutoffs in small cells, changes it by −0.04 eV. The numerical error is about ±0.05 eV, mostly from the basis.", " That shortfall comes from our incomplete basis and not from GW, since with the DFT code's basis correction, which these runs lack, it gives 1.0 eV. From HSE06 it gives 1.4 eV without that correction and 1.9 with it.", "Spin–orbit coupling changes r²SCAN's gap by under 0.02 eV."]}, "run_times": {"this_property": ["G₀W₀@r²SCAN quasiparticle energies with their ground state, 2 runs (12 atoms, 607 bands, 100 eV screening cutoff): 53 s (32 k-points) and 1.7 min (64 k-points) on 16 vCPUs (AMD EPYC).", "G₀W₀@r²SCAN quasiparticle energies with their ground state (12 atoms, 4 k-points, 607 bands, 100 eV screening cutoff): 27 s on 4 vCPUs (Intel Xeon).", "G₀W₀@r²SCAN quasiparticle energies with their ground state, 2 runs (12 atoms, 4 k-points): 6.5 min (659 bands, 105 eV screening cutoff) and 16 min (1,200 bands, 165 eV screening cutoff) on 4 vCPUs (Intel Xeon).", "G₀W₀@r²SCAN quasiparticle energies with their ground state (12 atoms, 4 k-points, 2,277 bands, 260 eV screening cutoff): 9.9 min on 16 vCPUs (AMD EPYC).", "r²SCAN single point with band energies, 2 runs (12 atoms, 54 k-points): 23 s (bands at 3 k-points) and 24 s (bands at 15 k-points) on 4 vCPUs (Intel Xeon).", "r²SCAN+SOC single point with band energies (12 atoms, 54 k-points, with a search for the band edges over many further k-points): 19 s on 16 vCPUs (AMD EPYC).", "Together these used 5.0 vCPU-hours."]}}